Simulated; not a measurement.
{"formula": "BaSrCa2Pd", "space_group": "P4/mmm", "property": "optical response and colour of a metal", "method": {"name": "r²SCAN", "program": "dft", "known_error": "In our tests on 21 metals, its reflectance near 633 nm missed the measured one by 4 percentage points in the median, but by 19 to 28 in copper, TiN and AuAl₂, and in an earlier test by 38 in VN."}, "notes": ["The spectrum is that of independent particles, without local fields or spin–orbit coupling. The free electrons' damping isn't calculated, but taken as 0.1 eV. The transitions between bands are smeared by 0.1 eV, and their lifetimes, which would smooth peaks and dips, are left out.", "A reflectance is a flat surface's at normal incidence, and the colour is that of its mirror reflection in daylight. They and ε are means over polarisations. The film is free-standing and has that mean ε, and the sunlight is AM1.5G. The sphere is far smaller than the wavelength, and a value for a range is a mean over photon energy.", "The lowest plasmon is taken as the first energy at which ε₁ rises through zero with an ε₂ under 2, or under 5 if that zero is sharp. The strongest peak of energy loss can lie far higher."], "values": {"unscreened_plasma_energy_of_free_electrons_eV": 2.92, "least_unscreened_plasma_energy_over_polarisations_eV": 2.86, "polarisation_of_plasmon_and_onset": "none, as they are those of the mean ε", "lowest_plasmon_eV": 5.24, "interband_onset_eV": null, "reflectance_percent": {"450 nm": 38, "550 nm": 61, "633 nm": 61, "650 nm": 63}, "permittivity_at_633_nm": {"ε1": -6.3, "ε2": 7.2}, "interband_ε2": {"0.5 eV": 41, "0.75 eV": 41, "1 eV": 31, "1.25 eV": 18, "1.5 eV": 14, "2 eV": 7.1, "3 eV": 4.3, "5 eV": 2.3}, "plasmonic_quality_−ε1/ε2_at_633_nm": 0.87, "colour_CIELAB": {"L*": 82, "a*": -7, "b*": 18, "C*": 19}, "sunlight_absorbed_by_an_opaque_piece_percent": 39, "daylight_through_a_10_nm_film_percent": 53, "width_of_hyperbolic_range_eV": 0.0, "absorption_of_a_small_sphere_in_water_um2_per_um3": {"400 to 700 nm": 50, "700 to 1350 nm": 7.4}, "mean_interband_ε2_from_800_to_2500_nm": 29}, "structure": {"cell": {"a": 5.852, "c": 6.188}, "sites": [["Ba", "1a", 0, 0, 0], ["Sr", "1c", 0.5, 0.5, 0], ["Ca", "2e", 0, 0.5, 0.5], ["Pd", "1b", 0, 0, 0.5]], "relaxed_in": "r²SCAN", "starting_structure": "a calculated one from the Alexandria database"}, "ground_state": {"method": "r²SCAN", "program": "dft", "energy_above_hull_meV_per_atom": 58, "magnetic_order": "none"}, "notes_on_the_results": {"notes": ["The free electrons' plasma energy is 2.92 eV (3.0 across c and 2.9 along c). With the transitions between bands, the lowest plasmon lies at 5.24 eV, where the mean ε₁ rises through zero and ε₂, with the free electrons' part, is 2.0. By axis, the lowest plasmons are: 5.21 eV (a zero at 4.45 eV is too damped) across c and 7.50 eV (a zero at 0.51 eV is too damped) along c.", "Up to 8 eV, the mean ε₂ of the transitions between bands has local peaks of 4.4 at 3.0 eV, 2.8 at 5.6 eV and 1.2 at 7.6 eV. It is already over 1 at 0.3 eV, the lowest energy that is looked at, so no onset is given. A clear window, in which it stays under 1 just above the plasmon, is looked for only where the plasmon lies under 5 eV.", "At 633 nm, depending on the polarisation, it reflects 62% across c and 59% along c, a contrast of 3 points.", "Between 0.5 and 5 eV, a small sphere of it in water absorbs with its most prominent peak at 4.08 eV, where its cross-section for each volume is 114 μm² per μm³ and ε is −2.2 + 2.6i for the polarisation that absorbs most. The sphere's plasmon needs ε₁ near −3.5 and a small ε₂.", "From 7.09 eV to 7.50 eV, ε₁ is negative for one polarisation and positive for another, and that is the widest of several such stretches. But to count as hyperbolic it has to be larger in size than ε₂ in both, and no such range is 0.05 eV wide. Within that stretch it comes nearest at 7.30 eV, where ε is 0.29 + 1.1i across c and −0.25 + 0.92i along c."]}, "run_times": {"this_property": ["r²SCAN single point with independent-particle optics (5 atoms, 288 k-points, 144-point k-mesh for the optics, 111 bands, k·p interpolation between the k-points): 62 s on 4 vCPUs (Intel Xeon)."]}}